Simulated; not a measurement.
{"defect": "a regular Si atom, as a place where a carrier may trap itself", "place": "1.1 Å into the amorphous SiO₂ from interface 3, the second interface of SiO₂ with HfO₂", "stack": "HfO₂/nitrided SiO₂ on Si(001)", "series": ["regular sites of one stack as traps, in a stack of HfO₂/nitrided SiO₂ on Si(001)"], "model": "The clean cell has 291 atoms and is 10.9 × 10.9 Å in the plane. It repeats 16 Å of Si, 6 Å of amorphous SiO₂, 11 Å of amorphous HfO₂ and 6 Å of amorphous SiO₂, with no vacuum. The cell is a periodic stack of 16 Å of Si(001), at its own r²SCAN lattice in the plane, and 11 Å of amorphous HfO₂, of about 9.5 g/cm³, with 6 Å of amorphous SiO₂ between them on each side. Each SiO₂ layer was melted with four N atoms (3.4×10¹⁴ cm⁻²) among its 14 Si, and all ended within about 2 Å of the HfO₂, bonded to both Si and Hf. The band edges are taken as the pure oxides'. The channel's two faces have 24 Si–O and 4 Si–H bonds, and 2 Si–Si between their own atoms. The film has just enough oxygen to close every shell. The learned potentials NEP89 and PET-MAD melted the film and cooled it over about 160 ps, with restraints that kept the faces' chosen bonds, the layers and a small dipole, and kept it from crystallising. It was chosen from several such quenches for a clean gap and a weak field in the channel, in r²SCAN. r²SCAN made and undid 72 defects in it, to let it settle, and relaxed its atoms and its period. A real interface has many local structures, and this is only one model.", "method": "Plane-wave PAW DFT in our DFT code, with waves that fade out about a cutoff of 510 eV and end at 561, the one k-point (¼, ¼, ¼) and 0.01 eV of Gaussian smearing. The meta-GGA r²SCAN and the screened hybrid HSE06 each relaxed all the atoms, at a fixed lattice. The learned potential PET-MAD, which knows no charge, relaxed 40 starts near this site and proposed 10 forms. Rough neutral single points, and then the relaxed states' orbitals, suggested which charges could be stable with the Fermi level between about -1.6 and 2.7 eV on HSE06's scale below. No charge past ±4 was tried, nor past ±2 in a cell that differs from the clean one only by an O atom or an added H. r²SCAN relaxed the likeliest forms, and some that were built by rule, with the charge 0 or −1. In each charge that it held, it also relaxed any new form among the lowest two that another learned potential found from those forms and 32 or more distortions. That search had two rounds, whose starts and forms are counted together, repeats included. The second had more and other distortions, and handed up to twice as many forms to r²SCAN. HSE06 relaxed the lowest of them and further starts, with the charge 0 or −1. Each charge's lowest state was then solved again, in every functional, with a free spin and a search for lower electronic states. A charge counts only if it stays at the defect. Its periodic images are removed by this study's own solution of Komsa and Pasquarello's model, with a Gaussian charge and a fitted dipole between layers of calculated permittivity, lined up at the far atoms. As a check, HSE06 relaxed each state again in a cell of twice the area, without that search. A layer's band edges are calculated apart, in the same functional on a k-mesh, and lined up by the potential at its inner atoms. They are the bulk material's, and lack a thin layer's confinement, though a monolayer's are those of the lone sheet. A crystal's have r²SCAN's shift from spin–orbit coupling, which nothing else has, and a glass's lie in the tails of its bands. No energy has vibrations or temperature.", "known_errors": "Against 10 measured levels of dangling bonds at Si and SiC under SiO₂, HSE06 was 0.58 eV off on average (28% of the gap). That failed our check, as it did no better between like cases than predicting no change. On Si its +1/0 levels were on average 0.31 eV too low (28%), and its 0/−1 levels 0.13 eV too high (12%). On SiC those of a C adatom over a second-layer C, which may not be the measured centre, were 2.01 eV too high (62%). Against 46 measured levels of main-group defects in bulk crystals, placed in the middle of such stacks' channels, HSE06 gave a value for 43, and was 0.13 eV off on average (7% of the gap). That missed our marks, but beat predicting no change between like cases. Against 24 measured levels of transition metals placed likewise, HSE06 was 0.18 eV off on average (13% of the gap). That passed our check. Against 9 measured levels in insulators, which are less surely assigned, HSE06 gave a value for 7, and was 0.54 eV off on average (8% of the insulator's calculated gap), mostly too low. That missed our marks, but beat predicting no change between like cases. Against 36 measured valence offsets at insulators, HSE06 was 0.73 eV off on average (36% of their size), mostly too low. That missed our marks, but beat predicting no change between like cases. HSE06's isotropic hyperfine couplings were a median of 22% from 9 measured ones. That missed our marks, but beat predicting no change between like cases. A 4×4 k-mesh moved r²SCAN's formation energies of seven defects by up to 0.03 eV (about 1%) in a stack on Si that is 12 Å wide, and a Si vacancy's by 0.18 eV (about 5%) in one of 11 Å. The search for forms had one round unless the method says two, and it can miss a lower one, above all in a glass. After one round, a harder search put some charge over 0.1 eV lower in r²SCAN in 18 of 70 random defects, by 0.55 eV on average (19% of those formation energies) and up to 1.3. After two, a third round did so in 8 of 50 others, by 0.47 eV on average (23% of those formation energies) and up to 1.0. A state with fewer than two unpaired electrons had our DFT code's light search for lower electronic states, and its standard one lowered none of 180 such states. In 139 defects, VASP's r²SCAN levels on the same structures differed by 0.02 eV on average (0.8% of the first layer's HSE06 gap).", "notes": ["The clean stack has this site as it stands, so the formation energies are only those of charging or reshaping it.", "None of the other charges that were tried gave HSE06 a deep level in that range. This cell can't show a shallow level.", "The defect may have further levels in its own layer's wider gap, since a charge whose orbital lies in the bands of Si can't be kept on it here."], "conventions": "Edges, levels and orbitals count from each functional's own valence edge of Si, where that layer comes nearest to the defect. A formation energy has the Fermi level there. Atoms keep their numbers in the clean stack. The near atoms' places count from the defect's centre, with z across the layers. Each is at its periodic image nearest that, so a bond may cross the cell's edge. An IAO charge is an atom's charge in our DFT code's intrinsic atomic orbitals.", "the_site_in_the_clean_stack_in_HSE06": {"atoms": [{"atom": "Si184", "bonds_angstrom": ["O 1.639", "N 1.684", "N 1.686", "O 1.752"], "bond_angles_degrees": [98.3, 98.4, 105.6, 109.5, 118.5, 123.7], "iao_charge": 1.6}]}, "band_edges_eV": {"HSE06": {"Si": {"valence": 0.0, "conduction": 1.13}, "amorphous HfO₂": {"valence": -3.13, "conduction": 2.42}, "amorphous SiO₂": {"valence": -3.76, "conduction": 3.72}}, "HISS": {"Si": {"valence": 0.0, "conduction": 1.41}, "amorphous HfO₂": {"valence": -3.52, "conduction": 2.84}, "amorphous SiO₂": {"valence": -4.28, "conduction": 4.26}}, "TASK": {"Si": {"valence": 0.0, "conduction": 1.0}, "amorphous HfO₂": {"valence": -2.89, "conduction": 2.43}, "amorphous SiO₂": {"valence": -3.53, "conduction": 4.97}}, "r²SCAN": {"Si": {"valence": 0.0, "conduction": 0.76}, "amorphous HfO₂": {"valence": -2.6, "conduction": 1.85}, "amorphous SiO₂": {"valence": -3.14, "conduction": 3.22}}, "G₀W₀ from HSE06, in the bulk crystal, on HSE06's scale, with no like correction to the defect's levels": {"known_error": "G₀W₀'s edges aren't shown to be better than the hybrids'. It has no vertex terms or vibrations, its gap of Si is 1.41 eV, or 26% over the 1.12 measured at room temperature, and a start from r²SCAN made seven crystals' gaps 6 to 15% narrower.", "Si": {"valence": -0.55, "conduction": 0.86}}}, "lowest held charges as the Fermi level rises through the gap of Si": {"HSE06": ["0"], "HISS": ["0"], "TASK": ["0"], "r²SCAN": ["0"]}, "charge_states": [{"charge": "0", "formation_energy_eV": {"HSE06": 0.0, "HISS": 0.0, "r²SCAN": 0.0}, "in_HSE06": {"net_spin_moment_mu_B": 0, "atoms": [{"atom": "Si184", "bonds_angstrom": {"O187": 1.639, "N153": 1.684, "N159": 1.686, "O182": 1.753}, "bond_angles_degrees": [98.2, 98.5, 105.6, 109.5, 118.5, 123.7], "iao_charge": 1.6, "iao_charge_in_the_clean_stack": 1.6}], "largest_move_of_a_host_atom_angstrom": {"within 5 Å": 0.0, "beyond": 0.0}, "included_correction_for_periodic_images_eV": 0.0, "near_atoms_angstrom": {"Si184": [0.0, 0.0, 0.0], "O187": [-0.29, 0.29, 1.59], "N153": [-0.41, -1.51, -0.63], "N159": [1.52, 0.16, -0.72], "O182": [-0.87, 1.17, -0.98], "Hf230": [1.14, -1.57, -2.08], "Si170": [-2.55, 1.06, -1.13], "Si175": [-1.88, -1.83, -1.43], "Si243": [0.1, 0.92, 3.05], "Hf205": [0.73, 2.07, -2.37], "N127": [-3.03, -0.54, -1.22], "O194": [0.95, 0.1, -3.32], "O276": [-3.02, 1.83, 0.21], "O257": [1.16, 2.1, 2.72], "O287": [2.47, 2.52, -0.93], "Hf240": [3.49, 0.67, -0.89], "O191": [-1.21, -2.01, -3.01]}}, "change of HSE06's formation energy in a cell of twice the area, eV": 0.0}], "charges_tried_and_not_held": {"HSE06": {"−1": "an electron lay in the stack's own empty states, wholly or in part"}, "r²SCAN": {"−1": "an electron lay in the stack's own empty states, wholly or in part"}}, "run_times": ["r²SCAN relaxation in our DFT code (291 atoms): 240 s on 16 vCPUs (AMD EPYC).", "search of the defect's forms with the learned potential PET-MAD, 2 runs (291 atoms): 172 to 383 s each on 16 vCPUs (AMD EPYC, Intel Xeon).", "r²SCAN single point with a search for lower states in our DFT code (291 atoms): 420 s on 32 vCPUs (AMD EPYC).", "r²SCAN rough single points on the proposed forms in our DFT code, 4 runs (291 atoms): 69 to 255 s each on 16 vCPUs (AMD EPYC, AMD EPYC 9755, Intel Xeon).", "r²SCAN relaxation in our DFT code, 4 runs (291 atoms): 15 to 43 s each on one H100.", "relaxations with a learned potential, and not DFT, 2 runs (291 atoms): 9 to 15 s each on one shared H100.", "r²SCAN single point with a search for lower states in our DFT code (291 atoms): 32 s on one H100.", "HSE06 relaxation in our DFT code (291 atoms): 523 s on 32 vCPUs (AMD EPYC).", "HSE06 single point with a search for lower states in our DFT code (291 atoms): 76 s on one H200.", "HSE06 relaxation in our DFT code, 3 runs (291 to 582 atoms): 29 to 108 s each on one H100.", "HSE06 single point with a search for lower states in our DFT code (291 atoms): 74 s on one H100.", "HISS single point with a search for lower states in our DFT code (291 atoms): 101 s on one H100.", "HISS single point with a search for lower states in our DFT code (291 atoms): 112 s on one H200.", "TASK single point with a search for lower states in our DFT code (291 atoms): 37 s on one H100.", "TASK single point with a search for lower states in our DFT code (291 atoms): 622 s on 32 vCPUs (AMD EPYC).", "HSE06 relaxation in our DFT code (582 atoms): 94 s on one H200."]}